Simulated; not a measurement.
{"formula": "YSc", "space_group": "Pmma", "property": "surface energy and work function", "of": {"face": "(1 0 1)", "termination": "Sc, with Y at 1.37 Å beneath it as cut"}, "method": {"name": "r²SCAN on a slab", "program": "dft", "known_error": "In our r²SCAN tests on four faces of Fe and Ni, work functions were 0.25 to 1.0 eV too low, and Fe's mean surface energy matched measurement; other magnets' are untested."}, "notes": ["The slab was started in the crystal's magnetic order, and no other was tried at the face.", "The surface stress is rough: in our test on one face of a metal, it went from 0.8 to 1.9 N/m with the mesh and the thickness.", "The moments are sizes, for each element's outermost atoms, however deep those lie. Each is within a sphere whose radius is about 0.4 of its atom's shortest bond, so a change in that bond at the face changes the value by that alone.", "The cut breaks 28.0 Y–Sc (3.44 to 3.55 Å), 3.5 Sc–Sc (3.39 Å) and 3.5 Y–Y (3.50 Å) bonds per nm², for the two new faces together.", "The slab is bare and stoichiometric. A learned potential (PET-OMat) chose its cut and starting positions, from which r²SCAN relaxed it. A reconstruction may have been missed, and no other thickness was tried.", "The remaining notes are on the crystal's structure and ground state.", "r²SCAN can give a metal moments that are too large, or that the real one lacks, and can choose the wrong order."], "caution": "Some of these results are doubtful; see the notes after them.", "structure": {"cell": {"a": 5.593, "b": 3.48, "c": 6.005}, "sites": [["Y", "2e", 0.25, 0, 0.1746], ["Sc", "2f", 0.25, 0.5, 0.6598]], "relaxed_in": "r²SCAN", "starting_structure": "a calculated one from the Alexandria database", "slab": {"atoms": 12, "thickness_A": 12.3, "surface_cell": {"a": 3.48, "b": 8.21, "gamma": 90.0}}}, "values": {"surface_energy_J_per_m2": 1.22, "work_function_eV": 3.28, "tensile_surface_stress_averaged_over_directions_N_per_m": 0.5, "outer_atoms_move_out_from_slab_middle_A": {"Sc": -0.18}, "moment_within_spheres_of_topmost_atoms_μB": {"Sc": 0.19, "Y": 0.12}, "their_moment_within_spheres_in_the_crystal_μB": {"Sc": 0.51, "Y": 0.34}}, "ground_state": {"method": "r²SCAN", "program": "dft", "energy_above_hull_meV_per_atom": 30, "magnetic_order": "ferromagnetic"}, "notes_on_the_results": {"notes": ["Those differ slightly, which adds to the error of any difference between the runs, and can by itself fail a check.", "Another cut of this face gives 1.22 J/m², as the mean of its two sides.", "The remaining notes are on the crystal's structure and ground state.", "An estimate puts this formula's other structure higher. It rests on a stored DFT result in the DFT code's r²SCAN+rVV10, shifted by a fit to the scale of the DFT code's r²SCAN. Only the shift depends on a structure that a learned potential relaxed."]}, "run_times": {"this_property": ["The learned potential PET-OMat, first guess at the structure, which DFT may not use (4 atoms): 9 s on 4 vCPUs (AMD EPYC).", "The learned potential PET-OMat, screening and relaxations of candidate slabs, 3 runs (at most 96 atoms): from 20 s (1 face) to 47 s (12 faces) on 16 vCPUs, summing to 88 s.", "r²SCAN relaxation in a fixed cell, 6 runs (spin-polarised, cell with vacuum): from 35 s (12 atoms, 66 k-points, 4 steps) to 6.4 min (24 atoms, 33 k-points, 6 steps) on 16 vCPUs, summing to 14 min.", "r²SCAN single point, 8 runs (spin-polarised): from 15 s (4 atoms, 1,728 k-points) to 3.2 min (12 atoms, 112 k-points, cell with vacuum) on 16 vCPUs, summing to 10 min.", "r²SCAN single point (24 atoms, 64 k-points, spin-polarised, cell with vacuum): 10 min on 16 vCPUs (AMD EPYC).", "Together these used 9.5 vCPU-hours.", "These runs were for 5 cuts of its faces together."]}}